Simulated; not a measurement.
{"formula": "Al", "space_group": "Fm-3m", "property": "dilute substitutional solute", "of": {"solute": "Mn"}, "method": {"name": "r²SCAN supercell, relaxed in a fixed cell and corrected for its strain", "program": "dft", "known_error": "In pure non-magnetic metals, plain r²SCAN missed 22 measured heats of solution by 0.13 eV on average and up to 0.5, 32 changes of volume by 0.6 Å³ and up to 3.8, with transition metals' the worst, and 18 bindings with a vacancy by 0.07 eV and up to 0.2, and all three heats at saturation were 0.3 to 0.7 eV too high."}, "notes": ["One atom of Mn took the place of one of Al in a supercell of 48 atoms that repeats every 9.8 Å, and the atoms were relaxed in the fixed cell.", "No site between the atoms was calculated. Each relaxation kept its starting symmetry, so a lower form with less would have been missed. Zero-point motion and the entropy of vibrations are left out."], "caution": "The crystal's structure or ground state is in some doubt; see the notes after the results.", "values": {"replaces": "Al", "heat_of_solution_from_its_element_eV": -0.62, "heat_of_solution_at_saturation_eV": 0.31, "change_of_volume_Å3_per_solute_atom": -4.0, "solute_moment_μB": 3.4}, "structure": {"cell": {"a": 3.993}, "sites": [["Al", "4a", 0, 0, 0]], "relaxed_in": "r²SCAN", "starting_structure": "a measured one from the Crystallography Open Database"}, "ground_state": {"method": "r²SCAN", "program": "dft", "energy_above_hull_meV_per_atom": 0, "magnetic_order": "none"}, "notes_on_the_results": {"notes": ["Its heat of solution is −0.62 eV, counted from antiferromagnetic δ-Mn (space group Im-3m, lower in r²SCAN than its usual form), so dissolving it gives off heat. At saturation the heat is 0.31 eV, with a chemical potential, counted from the element at 0 K, of −0.93 eV for Mn, in equilibrium with solid Mn₃Al₁₀ from the Materials Project. The higher that is, the less dissolves.", "Relaxing moves the nearest atoms: 12 Al by 0.04 Å inwards on average. By the cell's stress and the host's bulk modulus, each atom of Mn would shrink the crystal by 4.0 Å³, or 25% of a mean atom's volume. The Mn has a moment of 3.35 μB. A real solute's may fluctuate or be screened, which this calculation can't show, and its size and heat depend on it.", "The remaining notes are on the crystal's structure and ground state.", "Learned potentials relaxed some other structures of this formula and put them higher, and DFT didn't calculate them, so one may still be lower."]}, "run_times": {"this_property": ["Choice of a supercell: 5 s on 16 vCPUs (Intel Xeon).", "r²SCAN single point, 3 runs (1 atom, 10,080 k-points): 21 to 46 s each on 4 vCPUs (Intel Xeon), summing to 1.8 min.", "r²SCAN single point, 2 runs (48 atoms, spin-polarised): 39 s (3×3×3 k-mesh) and 3.4 min (210 k-points) on 16 vCPUs (Intel Xeon).", "r²SCAN relaxation in a fixed cell, 3 runs (48 atoms, 3×3×3 k-mesh): from 24 s (4 steps) to 82 s (spin-polarised, 4 steps) on 16 vCPUs (Intel Xeon), summing to 3.1 min.", "Together these used 2.1 vCPU-hours.", "Its runs, timed or not, include those on the perfect crystal, but not any shared ones behind its elements' energies and its competing phases."]}}